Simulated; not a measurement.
{"formula": "Cs2MgSn3Se8", "space_group": "P2_12_12_1", "property": "the band gap in LAK, TASK, mTASK or HLE17, semilocal stand-ins for a hybrid", "method": {"name": "a meta-GGA made for gaps, starting from the crystal as relaxed in r²SCAN+rVV10", "program": "VASP 6.6.1", "settings": {"functional": "mTASK"}, "run_in": "mTASK", "in_general": "Each meta-GGA is self-consistent on the ground state's structure and magnetic order, without spin–orbit coupling. Against measured gaps, our mean signed errors for s–p semiconductors and for insulators over 4.5 eV were: TASK +0.1 and −0.5 eV, mTASK +0.4 and +0.5, LAK −0.2 and −2.4, HLE17 −0.3 and −1.7, and r²SCAN −0.6 and −2.5. All were low for oxides with empty d shells, and TASK averaged −0.7 in oxides and fluorides. VASP gives the levels, and our own scripts find the band edges. Any check in GPAW calls Libxc through a wrapper of our own for LAK and HLE17, and makes some of its PAW files afresh."}, "structure": {"cell": {"a": 7.93, "b": 12.675, "c": 18.502}, "sites": [["Cs", "4a", 0.2426, 0.1835, 0.1545], ["Cs", "4a", 0.2483, 0.8753, 0.0524], ["Mg", "4a", 0.0171, 0.998, 0.3459], ["Sn", "4a", 0.0043, 0.4822, 0.6525], ["Sn", "4a", 0.232, 0.4289, 0.9848], ["Sn", "4a", 0.2392, 0.4443, 0.3209], ["Se", "4a", 0.0104, 0.1166, 0.9529], ["Se", "4a", 0.0144, 0.1114, 0.739], ["Se", "4a", 0.0268, 0.8791, 0.2329], ["Se", "4a", 0.035, 0.8737, 0.4564], ["Se", "4a", 0.2338, 0.6254, 0.1571], ["Se", "4a", 0.2379, 0.6258, 0.9519], ["Se", "4a", 0.2466, 0.8637, 0.85], ["Se", "4a", 0.2483, 0.6416, 0.3548]], "relaxed_in": "r²SCAN+rVV10", "starting_structure": "a measured one from the Crystallography Open Database"}, "values": {"band_gap_in_mTASK_in_eV": 2.5, "excess_of_the_least_direct_gap_over_the_band_gap_in_mTASK_in_eV": 0}, "notes_on_the_results": {"notes": ["Band gap in mTASK, by VASP, on the structure that r²SCAN+rVV10 gave: 2.50 eV, direct, at Γ.", "Band gap in r²SCAN+rVV10 itself, by our DFT code in the ground state: 1.65 eV, direct, at Γ."]}, "run_times": {"this_calculation": ["VASP, mTASK ground state and band-edge search (56 atoms, 6 k-points): 73 min on 60 vCPUs (Intel Xeon)."]}}